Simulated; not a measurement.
{"formula": "Pt", "space_group": "Fm-3m", "property": "dilute substitutional solute", "of": {"solute": "Ta"}, "method": {"name": "r²SCAN supercell, relaxed in a fixed cell and corrected for its strain", "program": "dft", "known_error": "In pure non-magnetic metals, plain r²SCAN missed 22 measured heats of solution by 0.13 eV on average and up to 0.5, 32 changes of volume by 0.6 Å³ and up to 3.8, with transition metals' the worst, and 18 bindings with a vacancy by 0.07 eV and up to 0.2, and all three heats at saturation were 0.3 to 0.7 eV too high."}, "notes": ["One atom of Ta took the place of one of Pt in a supercell of 48 atoms that repeats every 9.7 Å, and the atoms were relaxed in the fixed cell.", "No site between the atoms was calculated. Each relaxation kept its starting symmetry, so a lower form with less would have been missed. Zero-point motion and the entropy of vibrations are left out.", "The values leave out spin–orbit coupling."], "caution": "The crystal's structure or ground state is in some doubt; see the notes after the results.", "values": {"replaces": "Pt", "heat_of_solution_from_its_element_eV": -3.76, "heat_of_solution_at_saturation_eV": 0.24, "change_of_volume_Å3_per_solute_atom": 1.5, "strongest_binding_with_a_neighbouring_vacancy_eV": -0.13}, "structure": {"cell": {"a": 3.94}, "sites": [["Pt", "4a", 0, 0, 0]], "relaxed_in": "r²SCAN", "starting_structure": "a measured one from the Crystallography Open Database"}, "ground_state": {"method": "r²SCAN", "program": "dft", "energy_above_hull_meV_per_atom": 0, "magnetic_order": "none"}, "notes_on_the_results": {"notes": ["Its heat of solution is −3.76 eV, counted from bcc Ta (space group Im-3m), so dissolving it gives off heat. At saturation the heat is 0.24 eV, with a chemical potential, counted from the element at 0 K, of −4.01 eV for Ta, in equilibrium with solid TaPt₈ (structure by analogy). That heat depends on how stable solid TaPt₈ really is, for which only a predicted structure was used. The higher that is, the less dissolves.", "Relaxing moves the nearest atoms: 12 Pt by 0.04 Å inwards on average. By the cell's stress and the host's bulk modulus, each atom of Ta would swell the crystal by 1.5 Å³, or 10% of a mean atom's volume. The Ta has next to no moment.", "Its binding energy with a vacancy of Pt at 2.79 Å is −0.13 eV, so they repel. There the Ta moves 0.02 Å towards the empty site. That is counted from the solute and the vacancy in cells of their own, with every cell corrected for its strain.", "The remaining notes are on the crystal's structure and ground state.", "Learned potentials relaxed some other structures of this formula and put them higher, and DFT didn't calculate them, so one may still be lower."]}, "run_times": {"this_property": ["Choice of a supercell: 4 s on 16 vCPUs (AMD EPYC).", "r²SCAN single point, 3 runs (1 atom, 10,080 k-points): 39 to 46 s each on 4 vCPUs (AMD EPYC), summing to 2.1 min.", "r²SCAN single point, 7 runs: from 70 s (47 atoms, 3×3×3 k-mesh, spin-polarised) to 4.8 min (47 atoms, 210 k-points) on 16 vCPUs (AMD EPYC), summing to 17 min.", "r²SCAN relaxation in a fixed cell, 6 runs (3×3×3 k-mesh): from 29 s (48 atoms, 4 steps) to 1.9 min (47 atoms, 5 steps) on 16 vCPUs (AMD EPYC), summing to 5.3 min.", "Together these used 6.1 vCPU-hours.", "Its runs, timed or not, include those on the perfect crystal, but not any shared ones behind its elements' energies and its competing phases."]}}